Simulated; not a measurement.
{"formula": "V2Mo6Cr", "space_group": "P-3m1", "property": "plasma frequency and Fermi velocity", "method": {"name": "r²SCAN", "program": "The DFT code and BoltzTraP2 26.3.1", "known_error": "In our tests on 28 metals, its plasma frequencies missed the measured ones by 13% in the median and were mostly too high, most of all in the magnets Fe and FeSn, at 1.7 and 2.6 times the measured."}, "notes": ["BoltzTraP2 interpolated the bands from 10427 irreducible k-points. The sums over the Fermi surface are at 300 K, without spin–orbit coupling. The plasma frequency is Drude's, unscreened. All electrons are taken to have one mean free path λ, which isn't calculated. Correlations that make electrons heavier are left out.", "The remaining notes are on the crystal's structure and ground state.", "r²SCAN puts the magnetic metals Cr, Fe and Co too low in energy beside many of their compounds, so one that has been made can seem unstable, most of all where that element is among its competing phases."], "structure": {"cell": {"a": 4.364, "c": 7.984}, "sites": [["V", "2d", "1/3", "2/3", 0.445], ["Mo", "2c", 0, 0, 0.3338], ["Mo", "2d", "1/3", "2/3", 0.109], ["Mo", "2d", "1/3", "2/3", 0.7762], ["Cr", "1a", 0, 0, 0]], "relaxed_in": "r²SCAN", "starting_structure": "a calculated one from the Alexandria database"}, "values": {"plasma_frequency_eV": 6.44, "rms_fermi_velocity_1e5_m_per_s": 6.58, "resistivity_times_mean_free_path_1e-16_ohm_m2": 8.35, "lowest_plasma_frequency_eV": 6.21, "highest_plasma_frequency_eV": 6.55, "resistivity_times_mean_free_path_along_best_axis_1e-16_ohm_m2": 8.11, "resistivity_times_mean_free_path_along_worst_axis_1e-16_ohm_m2": 8.86}, "ground_state": {"method": "r²SCAN", "program": "dft", "energy_above_hull_meV_per_atom": 76, "magnetic_order": "none"}, "notes_on_the_results": {"notes": ["The plasma frequency is 6.55 eV in the ab plane and 6.21 along c, with a root mean square of 6.44. On their own k-mesh, these sums have 0.54 states per eV and atom at the Fermi level.", "The resistivity times λ is 8.11 × 10⁻¹⁶ Ω m² in the ab plane and 8.86 along c, with a harmonic mean of 8.35."]}, "run_times": {"this_property": ["r²SCAN single point with band energies (9 atoms, 405 k-points, bands at 76 k-points): 14 s on 4 vCPUs (AMD EPYC).", "r²SCAN single point with band energies, 19 runs (9 atoms, 405 k-points): from 10 s (bands at 202 k-points) to 27 s (bands at 1,215 k-points) on 16 vCPUs (AMD EPYC), summing to 6.4 min.", "BoltzTraP2, band interpolation and Boltzmann transport, 4 runs (9 atoms): from 8 s (6 bands, 76 irreducible k-points) to 19 s (7 bands, 1,322 irreducible k-points) on 4 vCPUs (AMD EPYC), summing to 49 s.", "BoltzTraP2, band interpolation and Boltzmann transport, 2 runs (9 atoms, 7 bands): 80 s (3,645 irreducible k-points) and 7.2 min (10,427 irreducible k-points) on 32 vCPUs.", "Together these used 6.3 vCPU-hours."]}}